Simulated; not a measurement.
{"formula": "ZrSe2", "space_group": "P-3m1", "property": "relaxed structure and ground state", "method": {"name": "PBE", "program": "VASP 6.6.1", "in_general": "The crystal is relaxed with density functional theory in VASP, a plane-wave PAW code, using PBE, a GGA functional, with spin. DFT starts from a learned potential's guess (PET-MAD or PET-OMat) where that lies near the starting structure, and from the starting structure too where the guess goes far. A few collinear magnetic orders are tried wherever a moment survives, and the relaxation keeps the starting symmetry unless such an order lowers it. All this is at 0 K, for perfectly ordered crystals, without zero-point energy, spin–orbit coupling, a Hubbard U or long-range dispersion forces. VASP gives the energies, forces and stresses, and our own optimiser moves the atoms and the cell, with the stress corrected for the finite cutoff."}, "structure": {"cell": {"a": 3.799, "c": 6.911}, "sites": [["Zr", "1a", 0, 0, 0], ["Se", "2d", "1/3", "2/3", 0.2293]], "relaxed_in": "PBE", "starting_structure": "a calculated one from the Materials Project", "before_relaxation": {"space_group": "P-3m1", "cell": {"a": 3.811, "c": 6.4}, "sites": [["Zr", "1a", 0, 0, 0], ["Se", "2d", "1/3", "2/3", 0.2441]]}}, "values": {"volume_Å3_per_atom": 28.79, "density_g_per_cm3": 4.79, "formation_energy_eV_per_atom": -1.358, "band_gap_eV": 0.41, "least_direct_gap_eV": 1.11, "magnetic_order": "none"}, "notes_on_the_results": {"notes": ["Relaxed ZrSe₂: space group P-3m1, 3 atoms in the primitive cell, 28.79 Å³ per atom, 4.79 g/cm³", "Neighbours: Zr has 6 Se at 2.71 Å [ZrSe₆ octahedron]. Se has 3 Zr at 2.71 Å. The shortest Zr–Zr distance is 3.80 Å.", "The strongest bonds, judged by their lengths, form layers, and the shortest contact between those is Se–Se at 4.34 Å.", "Formation energy: −1.358 eV per atom, from hcp Zr (space group P6_3/mmc) and trigonal Se (space group P3_121).", "Magnetism: no moments survive from a start with parallel spins.", "Band gap (PBE): 0.41 eV, indirect, from Γ to L. The least direct gap is 1.11 eV, at Γ."]}, "run_times": {"this_calculation": ["VASP, PBE single point, 2 runs (3 atoms): 13 s (75 k-points, spin-polarised, light settings) and 13 s (288 k-points) on 16 vCPUs (AMD EPYC).", "The learned potential PET-OMat, finite-difference Hessian to precondition DFT's relaxation, 2 runs (3 atoms): 10 to 11 s each on 4 vCPUs (AMD EPYC).", "VASP, PBE relaxation, 2 runs (3 atoms): 27 s (288 k-points, 3 steps) and 41 s (144 k-points, 5 steps) on 16 vCPUs.", "VASP, PBE single point with band energies (3 atoms, 288 k-points, bands at 206 k-points): 34 s on 16 vCPUs (Intel Xeon).", "Together these used 36 vCPU-minutes."]}}